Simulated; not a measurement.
{"reaction": "GeI4 + H2S → GeI3(SH) + HI", "what": "Exchange of I in germanium tetraiodide with H2S, in the gas", "ligands": {"SH": "sulfanyl"}, "about": "Each species is calculated as one uncharged molecule in vacuum, in its lowest form found, whatever its form in a real solid, liquid or vapour. Molecules are chosen to fill series, and some have never been made.", "series": ["Exchange of I in MI4 with H2S, in the gas", "Exchange of X in GeX4 with H2S, in the gas", "Exchange of I in GeI4 with a co-reactant, in the gas"], "method": {"program": "The DFT code, in Gaussian basis sets, with all electrons and scalar relativity (X2C).", "structures": "Shapes, conformers and spins were searched with the learned potential OrbMol-v2. The lowest few of each spin were then relaxed in PBE0-D3(BJ), which also gave the harmonic vibrations. That used x2c-TZVPPall on C and H, and the energies' basis on other atoms.", "energies": "Single points on those structures, each with a search for lower electronic states, in x2c-TZVPPall (quadruple zeta from K on) with added diffuse functions, and with no counterpoise correction. Open shells are unrestricted, and so is a singlet where that lowers it. Each species has the spin that is lowest in ωB97M-V, which is the main method. ωB97M(2) is a double hybrid.", "CCSD(T)": "On restricted Hartree–Fock orbitals, in x2c-TZVPPall, plus MP2's change on going to x2c-QZVPPall with added diffuse functions. Hf to Hg instead have cc-pwCVTZ-PP and cc-pwCVQZ-PP, with core potentials. The valence is correlated, with any shells just under it, and the rest is frozen. It isn't extrapolated to a complete basis.", "thermal_terms": "An ideal gas at 1 bar, of rigid rotors with PBE0-D3(BJ)'s unscaled harmonic vibrations. The entropy of modes under about 100 cm⁻¹ is damped by Grimme's formula. Only one conformer counts, so entropies and free energies of floppy molecules are rough. All the methods share these terms, and the spin–orbit shift.", "charges_and_bond_orders": "Intrinsic charges and spin populations come from the DFT code's own form of intrinsic atomic orbitals, and bond orders are Wiberg–Mayer indices in similar orbitals.", "spin_orbit_coupling": "Its shift is that of self-consistent two-component PBE0, in a triple-zeta basis with spin–orbit core potentials on heavy atoms. A light degenerate radical has its first-order lowering instead, and a free F, Cl or Br atom has its hydride's shift plus that lowering (an atom's from the DFT code's built-in PBE atom)."}, "check_against_measurements": "This reaction counts as unchecked, as the check had too few cases like it. On 30 measured exchange enthalpies (nearly all the mean, per ligand, of replacing all of a centre's halides, methyls or hydrides with HF or water), ωB97M-V is off by a mean of 5 kJ/mol (11%), and passes the marks that were set beforehand.", "check_of_the_search": "Of 139 random reactions that were searched again, with 2.5 times the effort and other random starts, 0 of 263 species and 2 of 32 saddles came out over 4 kJ/mol lower. The largest fall in a barrier was 41 kJ/mol (13%). The reaction enthalpies moved by a mean of 0.1 kJ/mol (0.04%). That leaves out 1 whose repeat hadn't ended.", "products_less_reactants": {"enthalpy_at_298_K_kJ_per_mol": {"ωB97M-V": 30.2, "PBE0-D3(BJ)": 31.6, "r²SCAN-D4": 29.6, "ωB97M(2)": 32.6, "CCSD(T)": 31.3}, "agreement": "The 5 values agree on its sign. They span 3 kJ/mol, or 10% of ωB97M-V's.", "its_parts_kJ_per_mol": {"ωB97M-V electronic energy": 30.6, "spin–orbit shift": 2.7, "PBE0-D3(BJ) zero-point energy": -2.7, "heating to 298 K": -0.4}, "PBE0-D3(BJ)_entropy_at_298_K_J_per_mol_K": 20, "ωB97M-V_Gibbs_energy_at_1_bar_kJ_per_mol": {"298 K": 24, "500 K": 19, "700 K": 13}, "D3(BJ)_dispersion's_part_of_PBE0's_value_kJ_per_mol": 0.8}, "barrier": {"path": "One step, in the reactant's spin, in which one molecule of the co-reactant binds to the centre, and passes a hydrogen to the leaving ligand's donor atom. No other mechanism was searched, and one may be faster. Any complex of the two reactants isn't calculated here. Where a Lewis acid meets a base such as NH3 or H2O, the barrier from their complex can be higher by 100 kJ/mol or more.", "search": "It's the lowest found in 16 tries with the learned potential OrbMol-v2, refined in PBE0-D3(BJ). It was followed downhill to both sides in PBE0-D3(BJ) too.", "check_against_measurements": "This kind of step is unchecked, as the check had no such case. A check on 9 measured activation energies (of β-hydride elimination from alkyls of B, Al and Ga, and of the decay of SiH4, Si2H6 and GeH4) missed its marks, as only 5 gave a saddle in PBE0. With ωB97M-V added for such saddles, 9 of the same cases give one, and ωB97M-V is off by a mean of 10 kJ/mol (6.3%), and most on Si2H6, whose saddle lies under its products. Its changes between like molecules are 83% off, and too few are clear for a verdict.", "from_the_separate_reactants_to_the_saddle_without_tunnelling": {"enthalpy_at_298_K_kJ_per_mol": {"ωB97M-V": 136.7, "PBE0-D3(BJ)": 110.5, "r²SCAN-D4": 111.8, "ωB97M(2)": 138.9, "CCSD(T)": 137.6}, "agreement": "The 5 values agree on its sign. They span 28 kJ/mol, or 21% of ωB97M-V's.", "its_parts_kJ_per_mol": {"ωB97M-V electronic energy": 140.9, "spin–orbit shift": -1.9, "PBE0-D3(BJ) zero-point energy": 1.3, "heating to 298 K": -3.6}, "PBE0-D3(BJ)_entropy_at_298_K_J_per_mol_K": -136, "ωB97M-V_Gibbs_energy_at_1_bar_kJ_per_mol": {"298 K": 177, "500 K": 205, "700 K": 233}, "D3(BJ)_dispersion's_part_of_PBE0's_value_kJ_per_mol": -17.0}, "saddle_in_PBE0-D3(BJ)": {"imaginary_wavenumber_cm⁻¹": 194, "breaking": [{"bond": "S–H", "length_Å": 1.455, "order": 0.69}, {"bond": "Ge–I", "length_Å": 3.074, "order": 0.37}], "forming": [{"bond": "I–H", "length_Å": 2.14, "order": 0.28}, {"bond": "Ge–S", "length_Å": 2.402, "order": 0.64}], "moving_hydrogen's_intrinsic_charge_e": 0.12, "centre's_intrinsic_charge_e": 0.4, "atoms_Å": "Ge 0.000 0.000 0.000; I -0.491 -2.990 -0.519; I 1.582 -0.059 -1.950; I 0.724 2.278 1.015; I -2.465 0.372 -0.207; S 0.665 -1.079 2.041; H 0.378 -2.305 1.312; H 1.964 -1.044 1.688"}}, "rates": {"method": "Transition-state theory for this one path, with no tunnelling or recrossing, for a free precursor molecule in 100 Pa of the co-reactant. It's capped where the step or its reverse would outrun the collisions of hard spheres 5 Å across. Where the two bind by over about 90 kJ/mol, most of the precursor can be held as their complex, and reacts more slowly than this. It's the forward rate alone, in the high-pressure limit, so a small molecule at a reactor's pressure can be far slower, and a surface far faster. The rates aren't checked against measurements, and an error of 10 kJ/mol changes one 8-fold at 300 °C. The methods share their entropies, whose error can be tenfold too, and isn't in the spread.", "200 °C": {"log10_of_the_rate_per_s": {"ωB97M-V": -12.3, "PBE0-D3(BJ)": -9.4, "r²SCAN-D4": -9.5, "ωB97M(2)": -12.5, "CCSD(T)": -12.4}, "spread_across_methods_in_powers_of_ten": 3.1, "in_ωB97M-V": {"set_by": "the saddle", "ΔH_kJ_per_mol": 137, "log10_of_the_prefactor_of_exp(−ΔH/RT)_per_s": 2.9}}, "300 °C": {"log10_of_the_rate_per_s": {"ωB97M-V": -9.6, "PBE0-D3(BJ)": -7.2, "r²SCAN-D4": -7.3, "ωB97M(2)": -9.8, "CCSD(T)": -9.6}, "spread_across_methods_in_powers_of_ten": 2.6, "in_ωB97M-V": {"set_by": "the saddle", "ΔH_kJ_per_mol": 138, "log10_of_the_prefactor_of_exp(−ΔH/RT)_per_s": 3.0}}, "400 °C": {"log10_of_the_rate_per_s": {"ωB97M-V": -7.7, "PBE0-D3(BJ)": -5.6, "r²SCAN-D4": -5.7, "ωB97M(2)": -7.8, "CCSD(T)": -7.7}, "spread_across_methods_in_powers_of_ten": 2.2, "in_ωB97M-V": {"set_by": "the saddle", "ΔH_kJ_per_mol": 139, "log10_of_the_prefactor_of_exp(−ΔH/RT)_per_s": 3.1}}}, "species": [{"species": "GeI4", "name": "germanium tetraiodide", "formula": "GeI4", "spin": "singlet", "starts_relaxed": {"by the learned potential": 16, "by DFT, until clearly higher": 3}, "in_PBE0-D3(BJ)": {"bonds_to_the_centre": [{"ligand": "I", "count": 4, "distances_Å": {"Ge–I": 2.504}, "bond_order": 0.94, "relaxed_force_constant_N_per_m": 165, "ligand's_intrinsic_charge_e": -0.09}], "angles_degrees": {"I–Ge–I": [109, 110]}, "centre's_charge_e": {"intrinsic": 0.35, "Bader": 1.04}, "dipole_moment_D": 0.0, "highest_filled_level_eV": -7.8, "orbital_gap_eV": 4.25, "zero_point_energy_kJ_per_mol": 7.8, "entropy_at_298_K_J_per_mol_K": 414, "strongest_harmonic_infrared_bands_[cm⁻¹,km/mol]": [[268, 124]], "atoms_Å": "Ge 0.000 0.000 0.000; I 0.597 -2.428 0.134; I 0.102 0.754 -2.386; I 1.618 1.335 1.367; I -2.318 0.341 0.883"}}, {"species": "H2S", "name": "hydrogen sulfide", "formula": "H2S", "smiles": "S", "spin": "singlet"}, {"species": "GeI3(SH)", "name": "triiodo(sulfanyl)germane", "formula": "HGeI3S", "spin": "singlet", "starts_relaxed": {"by the learned potential": 24, "by DFT, until clearly higher": 3}, "in_PBE0-D3(BJ)": {"bonds_to_the_centre": [{"ligand": "I", "count": 3, "distances_Å": {"Ge–I": 2.5}, "bond_order": 0.95, "relaxed_force_constant_N_per_m": 170, "ligand's_intrinsic_charge_e": -0.1}, {"ligand": "SH", "count": 1, "distances_Å": {"Ge–S": 2.203}, "bond_order": 0.95, "relaxed_force_constant_N_per_m": 218, "ligand's_intrinsic_charge_e": -0.12}], "angles_degrees": {"I–Ge–I": [108, 110], "I–Ge–S": [105, 111]}, "centre's_charge_e": {"intrinsic": 0.44, "Bader": 1.16}, "dipole_moment_D": 0.73, "highest_filled_level_eV": -7.71, "orbital_gap_eV": 4.54, "zero_point_energy_kJ_per_mol": 30.9, "entropy_at_298_K_J_per_mol_K": 433, "strongest_harmonic_infrared_bands_[cm⁻¹,km/mol]": [[176, 18], [267, 93], [408, 35], [755, 5], [2694, 5]], "atoms_Å": "Ge 0.000 0.000 0.000; I 2.002 -0.618 -1.364; I -0.044 2.475 0.411; I 0.070 -1.159 2.225; S -1.740 -0.647 -1.188; H -2.616 -0.209 -0.267"}}, {"species": "HI", "name": "hydrogen iodide", "formula": "HI", "smiles": "I", "spin": "singlet"}], "run_times": ["search over shapes, conformers and spins, with the learned potential OrbMol-v2, 4 runs (2 to 6 atoms): 10 to 94 s each on 4 vCPUs (AMD EPYC, Intel Xeon).", "PBE0-D3(BJ) relaxations and vibrations, in the DFT code, 2 runs (5 to 6 atoms): 369 to 442 s each on 8 vCPUs (AMD EPYC).", "single points in four functionals, with PBE0's charges and bond orders, in the DFT code, 3 runs (5 to 8 atoms): 59 to 170 s each on 8 vCPUs (AMD EPYC).", "PBE0-D3(BJ) relaxations and vibrations, in the DFT code, 2 runs (2 to 3 atoms): 8 to 9 s each on 4 vCPUs (AMD EPYC).", "single points in four functionals, with PBE0's charges and bond orders, in the DFT code, 2 runs (2 to 3 atoms): 8 to 10 s each on 4 vCPUs (AMD EPYC).", "PBE0 single points without and with spin–orbit coupling, in the DFT code, 4 runs (2 to 6 atoms): 3 to 11 s each on 4 vCPUs (AMD EPYC).", "CCSD(T) in a triple-zeta basis, and MP2 in a quadruple-zeta one, in the DFT code, 3 runs (5 to 8 atoms): 105 to 307 s each on 16 vCPUs (AMD EPYC).", "CCSD(T) in a triple-zeta basis, and MP2 in a quadruple-zeta one, in the DFT code, 2 runs (2 to 3 atoms): 3 to 7 s each on 4 vCPUs (AMD EPYC).", "search for the saddle point, with the learned potential OrbMol-v2 (8 atoms): 80 s on 4 vCPUs (Intel Xeon).", "PBE0-D3(BJ) saddle search and vibrations, in the DFT code (8 atoms): 886 s on 8 vCPUs (AMD EPYC).", "PBE0 single points without and with spin–orbit coupling, in the DFT code (8 atoms): 18 s on 8 vCPUs (AMD EPYC)."]}